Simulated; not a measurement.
{"series": "Capture at the (0/-1) level of Sc_Hf in Hf₀.₅Zr₀.₅O₂ in hafnia's polar orthorhombic form, with Hf and Zr in alternate (001) planes, alone and with a neighbouring defect", "what_changes": "the neighbour", "about": "These values are gathered from the members' own records, and the series may have further members that aren't given here. A pair of members is compared in the methods that have both. The methods disagree on it if two put it in opposite orders, each by more than any stated margin, and it's otherwise too close to tell if one is within that margin. Signs are counted likewise. A percentage is null where the mean size is within the margin. Agreement between methods doesn't show that they're right.", "quantities": [{"quantity": "the level above the valence band, in eV", "methods_and_checks": ["DFT, in supercells of 120 to 224 sites, with the screened hybrid HSE06, r²SCAN with 1/ε∞ of exact exchange (DD-r²SCAN), the middle-range hybrid HISS and plain r²SCAN. Each has its own band edges and its own curves, along the line between the two charges' minima. A small v is a vacancy. HSE06's levels passed their lab check, missing 55 measured ones, mostly in Si, Ge and GaN, by 0.13 eV on average (10% of the gap), while HISS's and r²SCAN's failed it. HSE06's differences within a host missed by 0.14 eV, nearly their own mean size, its only three in oxides were about 0.4 eV too shallow, and no gate oxide or silicon nitride was checked."], "members": [{"member": "Sc_Hf", "note": "Its own record has further notes. The search for starts, in HSE06 or r²SCAN, met a state well under its own lowest Sc_Hf(0), at this charge or another, in which the host had rearranged further or another defect had formed. That state wasn't taken as a start.", "HSE06": 0.73, "DD-r²SCAN": 1.14, "HISS": 1.27, "r²SCAN": 0.1}, {"member": "Sc_Hf–H_i", "note": "-1 is never the stable charge. Its own record has further notes. It's outside the gap in r²SCAN.", "HSE06": 5.43, "DD-r²SCAN": 5.83, "HISS": 6.17, "r²SCAN": 4.56}, {"member": "C_O–Sc_Hf", "note": "It lies on site 2 of O's 4 kinds (2 Hf and 1 Zr at a mean 2.11 Å in the crystal). 0 is never the stable charge.", "HSE06": 3.21, "DD-r²SCAN": 3.65, "HISS": 3.88, "r²SCAN": 2.47}, {"member": "N_O–Sc_Hf", "note": "It lies on site 2 of O's 4 kinds (2 Hf and 1 Zr at a mean 2.11 Å in the crystal). -1 is never the stable charge. Its own record has further notes.", "HSE06": 2.37, "DD-r²SCAN": 2.48, "HISS": 2.81, "r²SCAN": 1.38}, {"member": "F_O–Sc_Hf", "note": "It lies on site 2 of O's 4 kinds (2 Hf and 1 Zr at a mean 2.11 Å in the crystal). -1 is never the stable charge. Its own record has further notes.", "HSE06": 5.46, "DD-r²SCAN": 5.86, "HISS": 6.15}, {"member": "Mg_Hf–Sc_Hf", "note": "Its own record has further notes. The search for starts, in HSE06 or r²SCAN, met a state well under its own lowest Mg_Hf–Sc_Hf(0), at this charge or another, in which the host had rearranged further or another defect had formed. That state wasn't taken as a start.", "HSE06": 0.93, "DD-r²SCAN": 1.24, "HISS": 1.4}, {"member": "Al_Hf–Sc_Hf", "note": "-1 is never the stable charge. Its own record has further notes.", "DD-r²SCAN": 1.98, "r²SCAN": 0.8}, {"member": "Al_Zr–Sc_Hf", "note": "-1 is never the stable charge. Its own record has further notes.", "HSE06": 1.72, "DD-r²SCAN": 1.81, "HISS": 2.21, "r²SCAN": 0.66}, {"member": "Sc_Hf–Sc_Hf", "note": "-1 is never the stable charge. Its own record has further notes.", "HSE06": 1.65, "DD-r²SCAN": 1.75, "HISS": 2.12}, {"member": "Sc_Hf–Ti_Hf", "note": "Its own record has further notes. The search for starts, in HSE06 or r²SCAN, met a state well under its own lowest Sc_Hf–Ti_Hf(0), at this charge or another, in which the host had rearranged further or another defect had formed. That state wasn't taken as a start.", "HSE06": 0.82, "HISS": 1.34, "r²SCAN": 0.18}, {"member": "Ga_Hf–Sc_Hf", "note": "-1 is never the stable charge. Its own record has further notes. Its 0 is a form that was reached from a neighbouring charge, 0.39 eV (7% of the gap) under the search's, and other members may have such a form uncounted.", "HSE06": 1.82, "DD-r²SCAN": 1.93, "r²SCAN": 0.75}, {"member": "Sc_Hf–Sr_Hf", "note": "Its own record has further notes. The search for starts, in HSE06 or r²SCAN, met a state well under its own lowest Sc_Hf–Sr_Hf(0), at this charge or another, in which the host had rearranged further or another defect had formed. That state wasn't taken as a start.", "HSE06": 0.91, "DD-r²SCAN": 1.28, "HISS": 1.37}, {"member": "Sc_Hf–Y_Hf", "note": "-1 is never the stable charge. Its own record has further notes. Its 0 is a form that was reached from a neighbouring charge, 0.48 eV (9% of the gap) under the search's, and other members may have such a form uncounted.", "HSE06": 1.56, "DD-r²SCAN": 1.65, "HISS": 2.01}, {"member": "Sc_Hf–Y_Zr", "note": "-1 is never the stable charge. Its own record has further notes. Its 0 is a form that was reached from a neighbouring charge, 0.26 eV (5% of the gap) under the search's, and other members may have such a form uncounted.", "HSE06": 1.46, "DD-r²SCAN": 1.57, "HISS": 1.94, "r²SCAN": 0.38}, {"member": "La_Hf–Sc_Hf", "note": "-1 is never the stable charge. Its own record has further notes.", "HSE06": 1.56, "DD-r²SCAN": 1.74, "HISS": 2.14, "r²SCAN": 0.52}, {"member": "La_Zr–Sc_Hf", "note": "-1 is never the stable charge. Its own record has further notes.", "HSE06": 1.52, "DD-r²SCAN": 1.72, "HISS": 2.12, "r²SCAN": 0.51}, {"member": "Sc_Hf–Ta_Hf", "HSE06": 4.83, "DD-r²SCAN": 5.16, "HISS": 5.35, "r²SCAN": 4.09}, {"member": "Sc_Hf–W_Hf", "HSE06": 3.65, "DD-r²SCAN": 3.89, "HISS": 4.09, "r²SCAN": 2.96}]}, {"quantity": "the mean of the two charges' relaxation energies, in eV", "methods_and_checks": ["DFT, in supercells of 120 to 224 sites, with the screened hybrid HSE06, r²SCAN with 1/ε∞ of exact exchange (DD-r²SCAN), the middle-range hybrid HISS and plain r²SCAN. Each has its own band edges and its own curves, along the line between the two charges' minima. A small v is a vacancy. These missed their lab check: 20 in HSE06, mostly in GaN, were too large by 0.17 eV on average (53% of their mean), as an offset and not a factor, though changes within a host were good to 28%."], "members": [{"member": "Sc_Hf", "note": "Its own record has further notes. HSE06's, DD-r²SCAN's and r²SCAN's rest on an extended curve.", "HSE06": 1.17, "DD-r²SCAN": 1.28, "HISS": 1.41}, {"member": "Sc_Hf–H_i", "note": "-1 is never the stable charge. Its own record has further notes. HSE06's, DD-r²SCAN's, HISS's and r²SCAN's rest on an extended curve.", "HSE06": 0.98, "DD-r²SCAN": 1.08, "HISS": 1.06}, {"member": "C_O–Sc_Hf", "note": "It lies on site 2 of O's 4 kinds (2 Hf and 1 Zr at a mean 2.11 Å in the crystal). 0 is never the stable charge.", "HSE06": 1.13, "HISS": 1.21, "r²SCAN": 1.07}, {"member": "N_O–Sc_Hf", "note": "It lies on site 2 of O's 4 kinds (2 Hf and 1 Zr at a mean 2.11 Å in the crystal). -1 is never the stable charge. Its own record has further notes. HSE06's, DD-r²SCAN's, HISS's and r²SCAN's rest on an extended curve.", "HSE06": 3.19, "DD-r²SCAN": 3.35, "HISS": 3.59, "r²SCAN": 2.83}, {"member": "F_O–Sc_Hf", "note": "It lies on site 2 of O's 4 kinds (2 Hf and 1 Zr at a mean 2.11 Å in the crystal). -1 is never the stable charge. Its own record has further notes. HSE06's, DD-r²SCAN's and HISS's rest on an extended curve.", "DD-r²SCAN": 0.93, "HISS": 0.94}, {"member": "Mg_Hf–Sc_Hf", "note": "Its own record has further notes. HSE06's, DD-r²SCAN's and r²SCAN's rest on an extended curve.", "HSE06": 1.4, "DD-r²SCAN": 1.44, "HISS": 1.58, "r²SCAN": 0.97}, {"member": "Al_Hf–Sc_Hf", "note": "-1 is never the stable charge. Its own record has further notes. HSE06's, HISS's and r²SCAN's rest on an extended curve. In r²SCAN the relaxation energy of Al_Hf–Sc_Hf(0) is from a calculated point that the curves leave out, where the carrier has partly spread.", "HSE06": 3.48, "DD-r²SCAN": 3.56, "HISS": 4.24}, {"member": "Al_Zr–Sc_Hf", "note": "-1 is never the stable charge. Its own record has further notes. HSE06's and HISS's rest on an extended curve. In r²SCAN the relaxation energy of Al_Zr–Sc_Hf(0) is from a calculated point that the curves leave out, where the carrier has partly spread.", "HSE06": 3.58, "DD-r²SCAN": 3.59, "HISS": 4.29}, {"member": "Sc_Hf–Sc_Hf", "note": "-1 is never the stable charge. Its own record has further notes. HSE06's, DD-r²SCAN's, HISS's and r²SCAN's rest on an extended curve. In r²SCAN the relaxation energy of Sc_Hf–Sc_Hf(0) is from a calculated point that the curves leave out, where the carrier has partly spread.", "HSE06": 3.57, "DD-r²SCAN": 3.62, "HISS": 4.28}, {"member": "Sc_Hf–Ti_Hf", "note": "Its own record has further notes. HSE06's, DD-r²SCAN's and r²SCAN's rest on an extended curve.", "HSE06": 1.33, "DD-r²SCAN": 1.41, "HISS": 1.53, "r²SCAN": 1.02}, {"member": "Ga_Hf–Sc_Hf", "note": "-1 is never the stable charge. Its own record has further notes. Its 0 is a form that was reached from a neighbouring charge, 0.39 eV (7% of the gap) under the search's, and other members may have such a form uncounted. HSE06's, DD-r²SCAN's and HISS's rest on an extended curve. In r²SCAN the relaxation energy of Ga_Hf–Sc_Hf(0) is from a calculated point that the curves leave out, where the carrier has partly spread.", "HSE06": 3.56, "DD-r²SCAN": 3.61, "HISS": 4.28}, {"member": "Sc_Hf–Sr_Hf", "note": "Its own record has further notes. HSE06's, DD-r²SCAN's and r²SCAN's rest on an extended curve.", "HSE06": 1.42, "DD-r²SCAN": 1.47, "HISS": 1.56}, {"member": "Sc_Hf–Y_Hf", "note": "-1 is never the stable charge. Its own record has further notes. Its 0 is a form that was reached from a neighbouring charge, 0.48 eV (9% of the gap) under the search's, and other members may have such a form uncounted. HSE06's, DD-r²SCAN's and r²SCAN's rest on an extended curve.", "HSE06": 3.38, "DD-r²SCAN": 3.54, "HISS": 4.06}, {"member": "Sc_Hf–Y_Zr", "note": "-1 is never the stable charge. Its own record has further notes. Its 0 is a form that was reached from a neighbouring charge, 0.26 eV (5% of the gap) under the search's, and other members may have such a form uncounted. HSE06's, DD-r²SCAN's, HISS's and r²SCAN's rest on an extended curve.", "HSE06": 3.49, "DD-r²SCAN": 3.6, "HISS": 4.24}, {"member": "La_Hf–Sc_Hf", "note": "-1 is never the stable charge. Its own record has further notes. HSE06's, DD-r²SCAN's, HISS's and r²SCAN's rest on an extended curve. In r²SCAN the relaxation energy of La_Hf–Sc_Hf(0) is from a calculated point that the curves leave out, where the carrier has partly spread.", "HSE06": 3.32, "DD-r²SCAN": 3.41, "HISS": 3.88}, {"member": "La_Zr–Sc_Hf", "note": "-1 is never the stable charge. Its own record has further notes. HSE06's, HISS's and r²SCAN's rest on an extended curve. In r²SCAN the relaxation energy of La_Zr–Sc_Hf(0) is from a calculated point that the curves leave out, where the carrier has partly spread.", "HSE06": 3.19, "DD-r²SCAN": 3.29, "HISS": 3.75}, {"member": "Sc_Hf–Ta_Hf", "note": "r²SCAN's rests on an extended curve.", "HSE06": 0.88, "DD-r²SCAN": 0.94, "HISS": 1.0, "r²SCAN": 0.73}, {"member": "Sc_Hf–W_Hf", "HSE06": 0.93, "DD-r²SCAN": 0.97, "HISS": 1.02, "r²SCAN": 0.84}]}, {"quantity": "the classical barrier to capturing an electron, in eV, where the level is in the gap and the curves give one under 2.5", "methods_and_checks": ["DFT, in supercells of 120 to 224 sites, with the screened hybrid HSE06, r²SCAN with 1/ε∞ of exact exchange (DD-r²SCAN), the middle-range hybrid HISS and plain r²SCAN. Each has its own band edges and its own curves, along the line between the two charges' minima. A small v is a vacancy. These missed their lab check: half of 16 in HSE06 were 0.12 to 2.3 eV where the measured activation energy is under 0.09, so a high one doesn't show that the real capture is slow."], "members": [{"member": "Sc_Hf", "note": "Its own record has further notes. HSE06's is over 2.5."}, {"member": "Sc_Hf–H_i", "note": "-1 is never the stable charge. Its own record has further notes. HSE06's, DD-r²SCAN's and HISS's rest on an extended curve.", "DD-r²SCAN": 0.06}, {"member": "C_O–Sc_Hf", "note": "It lies on site 2 of O's 4 kinds (2 Hf and 1 Zr at a mean 2.11 Å in the crystal). 0 is never the stable charge."}, {"member": "N_O–Sc_Hf", "note": "It lies on site 2 of O's 4 kinds (2 Hf and 1 Zr at a mean 2.11 Å in the crystal). -1 is never the stable charge. Its own record has further notes. HSE06's, DD-r²SCAN's, HISS's and r²SCAN's rest on an extended curve.", "HSE06": 0.09, "DD-r²SCAN": 0.03, "r²SCAN": 0.08}, {"member": "F_O–Sc_Hf", "note": "It lies on site 2 of O's 4 kinds (2 Hf and 1 Zr at a mean 2.11 Å in the crystal). -1 is never the stable charge. Its own record has further notes. HSE06's and DD-r²SCAN's rest on an extended curve.", "DD-r²SCAN": 0.04, "HISS": 0.09}, {"member": "Mg_Hf–Sc_Hf", "note": "Its own record has further notes."}, {"member": "Al_Hf–Sc_Hf", "note": "-1 is never the stable charge. Its own record has further notes. HSE06's, DD-r²SCAN's, HISS's and r²SCAN's rest on an extended curve.", "HSE06": 0.01, "DD-r²SCAN": 0.0, "HISS": 0.03, "r²SCAN": 0.0}, {"member": "Al_Zr–Sc_Hf", "note": "-1 is never the stable charge. Its own record has further notes. HSE06's, DD-r²SCAN's, HISS's and r²SCAN's rest on an extended curve.", "HSE06": 0.01, "DD-r²SCAN": 0.0, "HISS": 0.03, "r²SCAN": 0.0}, {"member": "Sc_Hf–Sc_Hf", "note": "-1 is never the stable charge. Its own record has further notes. HSE06's, DD-r²SCAN's, HISS's and r²SCAN's rest on an extended curve.", "HSE06": 0.01, "DD-r²SCAN": 0.0, "HISS": 0.03, "r²SCAN": 0.0}, {"member": "Sc_Hf–Ti_Hf", "note": "Its own record has further notes."}, {"member": "Ga_Hf–Sc_Hf", "note": "-1 is never the stable charge. Its own record has further notes. Its 0 is a form that was reached from a neighbouring charge, 0.39 eV (7% of the gap) under the search's, and other members may have such a form uncounted. HSE06's, DD-r²SCAN's, HISS's and r²SCAN's rest on an extended curve.", "HSE06": 0.02, "DD-r²SCAN": 0.0, "HISS": 0.03, "r²SCAN": 0.0}, {"member": "Sc_Hf–Sr_Hf", "note": "Its own record has further notes. r²SCAN's rests on an extended curve."}, {"member": "Sc_Hf–Y_Hf", "note": "-1 is never the stable charge. Its own record has further notes. Its 0 is a form that was reached from a neighbouring charge, 0.48 eV (9% of the gap) under the search's, and other members may have such a form uncounted. HSE06's and HISS's rest on an extended curve.", "HSE06": 0.0, "HISS": 0.01, "r²SCAN": 0.0}, {"member": "Sc_Hf–Y_Zr", "note": "-1 is never the stable charge. Its own record has further notes. Its 0 is a form that was reached from a neighbouring charge, 0.26 eV (5% of the gap) under the search's, and other members may have such a form uncounted. HSE06's and HISS's rest on an extended curve.", "HSE06": 0.0, "HISS": 0.01}, {"member": "La_Hf–Sc_Hf", "note": "-1 is never the stable charge. Its own record has further notes. HSE06's, DD-r²SCAN's, HISS's and r²SCAN's rest on an extended curve.", "HSE06": 0.01, "DD-r²SCAN": 0.0, "HISS": 0.02, "r²SCAN": 0.0}, {"member": "La_Zr–Sc_Hf", "note": "-1 is never the stable charge. Its own record has further notes. HSE06's, DD-r²SCAN's and HISS's rest on an extended curve.", "HSE06": 0.0, "DD-r²SCAN": 0.01, "HISS": 0.0}, {"member": "Sc_Hf–Ta_Hf", "note": "DD-r²SCAN's, HISS's and r²SCAN's rest on an extended curve.", "HSE06": 0.0, "DD-r²SCAN": 0.02, "HISS": 0.01, "r²SCAN": 0.04}, {"member": "Sc_Hf–W_Hf"}]}, {"quantity": "the classical barrier to capturing a hole, in eV, where the level is in the gap and the curves give one under 2.5", "methods_and_checks": ["DFT, in supercells of 120 to 224 sites, with the screened hybrid HSE06, r²SCAN with 1/ε∞ of exact exchange (DD-r²SCAN), the middle-range hybrid HISS and plain r²SCAN. Each has its own band edges and its own curves, along the line between the two charges' minima. A small v is a vacancy. These missed their lab check: half of 16 in HSE06 were 0.12 to 2.3 eV where the measured activation energy is under 0.09, so a high one doesn't show that the real capture is slow."], "members": [{"member": "Sc_Hf", "note": "Its own record has further notes. HSE06's, DD-r²SCAN's and r²SCAN's rest on an extended curve.", "HSE06": 0.03, "DD-r²SCAN": 0.0, "HISS": 0.0}, {"member": "Sc_Hf–H_i", "note": "-1 is never the stable charge. Its own record has further notes. HSE06's is over 2.5."}, {"member": "C_O–Sc_Hf", "note": "It lies on site 2 of O's 4 kinds (2 Hf and 1 Zr at a mean 2.11 Å in the crystal). 0 is never the stable charge."}, {"member": "N_O–Sc_Hf", "note": "It lies on site 2 of O's 4 kinds (2 Hf and 1 Zr at a mean 2.11 Å in the crystal). -1 is never the stable charge. Its own record has further notes.", "HSE06": 0.0, "DD-r²SCAN": 0.01, "HISS": 0.01}, {"member": "F_O–Sc_Hf", "note": "It lies on site 2 of O's 4 kinds (2 Hf and 1 Zr at a mean 2.11 Å in the crystal). -1 is never the stable charge. Its own record has further notes. HSE06's is over 2.5."}, {"member": "Mg_Hf–Sc_Hf", "note": "Its own record has further notes. HSE06's, DD-r²SCAN's and r²SCAN's rest on an extended curve.", "HSE06": 0.03, "DD-r²SCAN": 0.0, "HISS": 0.0}, {"member": "Al_Hf–Sc_Hf", "note": "-1 is never the stable charge. Its own record has further notes."}, {"member": "Al_Zr–Sc_Hf", "note": "-1 is never the stable charge. Its own record has further notes."}, {"member": "Sc_Hf–Sc_Hf", "note": "-1 is never the stable charge. Its own record has further notes."}, {"member": "Sc_Hf–Ti_Hf", "note": "Its own record has further notes. HSE06's, DD-r²SCAN's and r²SCAN's rest on an extended curve.", "HSE06": 0.04, "DD-r²SCAN": 0.0, "HISS": 0.01}, {"member": "Ga_Hf–Sc_Hf", "note": "-1 is never the stable charge. Its own record has further notes. Its 0 is a form that was reached from a neighbouring charge, 0.39 eV (7% of the gap) under the search's, and other members may have such a form uncounted."}, {"member": "Sc_Hf–Sr_Hf", "note": "Its own record has further notes. HSE06's, DD-r²SCAN's and r²SCAN's rest on an extended curve.", "HSE06": 0.02, "DD-r²SCAN": 0.0, "HISS": 0.0}, {"member": "Sc_Hf–Y_Hf", "note": "-1 is never the stable charge. Its own record has further notes. Its 0 is a form that was reached from a neighbouring charge, 0.48 eV (9% of the gap) under the search's, and other members may have such a form uncounted."}, {"member": "Sc_Hf–Y_Zr", "note": "-1 is never the stable charge. Its own record has further notes. Its 0 is a form that was reached from a neighbouring charge, 0.26 eV (5% of the gap) under the search's, and other members may have such a form uncounted."}, {"member": "La_Hf–Sc_Hf", "note": "-1 is never the stable charge. Its own record has further notes. r²SCAN's rests on an extended curve."}, {"member": "La_Zr–Sc_Hf", "note": "-1 is never the stable charge. Its own record has further notes."}, {"member": "Sc_Hf–Ta_Hf", "note": "HSE06's is over 2.5."}, {"member": "Sc_Hf–W_Hf", "note": "HSE06's and r²SCAN's rest on an extended curve."}]}]}